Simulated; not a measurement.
{"formula": "CeCoSb2", "space_group": "P4/nmm", "property": "electric field gradients and quadrupole couplings", "method": {"name": "r²SCAN", "program": "dft", "known_error": "In our tests on 74 crystals, none a known magnet or with a U, 83 quadrupole couplings lay typically 10% from the measured ones, but small ones can be far off, and in four salts with nearly degenerate d orbitals Fe's Mössbauer splittings were mostly 1.6 to 3 times too large."}, "notes": ["The gradients are for atoms at rest. Vzz is the tensor's principal value of largest size. A coupling is the size of eQVzz/h, for the isotope's tabulated quadrupole moment Q (Stone, IAEA, INDC(NDS)-0833, 2021). A site's number counts its element's sites in the structure's order.", "Spin–orbit coupling is left out, which can move the gradients at and beside Ce and Sb. In our tests it moved some heavy elements' by next to nothing, and Bi's in Bi₂Se₃ by over half.", "The gradients are those of the magnetic state, whose order, uneven filling of the orbitals or slight distortion can give a site a gradient or an asymmetry that the structure's symmetry forbids. Where it makes a site's atoms differ, the largest is given. An NQR line leaves out the hyperfine field of that order, which would split it.", "The remaining notes are on the crystal's structure and ground state.", "r²SCAN leaves the 4f electron of trivalent Ce at the Fermi level, which can make an insulator a metal. A partly filled 4f shell has several states in r²SCAN, and a calculation can end in one that is up to 0.1 eV per atom above the lowest. r²SCAN puts the magnetic metals Cr, Fe and Co too low in energy beside many of their compounds, so one that has been made can seem unstable, most of all where that element is among its competing phases.", "r²SCAN can give a metal moments that are too large, or that the real one lacks, and can choose the wrong order."], "caution": "Some of these results are doubtful; see the notes after them.", "structure": {"origin_choice": 2, "cell": {"a": 4.391, "c": 9.708}, "sites": [["Ce", "2c", 0.25, 0.25, 0.2362], ["Co", "2a", 0.75, 0.25, 0], ["Sb", "2b", 0.75, 0.25, 0.5], ["Sb", "2c", 0.25, 0.25, 0.8653]], "relaxed_in": "r²SCAN", "starting_structure": "a calculated one from the Materials Project"}, "values": {"sites": {"Ce": {"Vzz_1e21_V_per_m2": null}, "Co": {"Vzz_1e21_V_per_m2": -2.19, "asymmetry": 0.0, "isotope": "59Co", "quadrupole_coupling_size_MHz": 22.2, "highest_NQR_line_MHz": 4.76}, "Sb1": {"Vzz_1e21_V_per_m2": -36.9, "asymmetry": 0.0, "Vzz_axis": "along c", "isotope": "121Sb", "quadrupole_coupling_size_MHz": 485, "highest_NQR_line_MHz": 145}, "Sb2": {"Vzz_1e21_V_per_m2": 4.57, "asymmetry": 0.0, "Vzz_axis": "along c", "isotope": "121Sb", "quadrupole_coupling_size_MHz": 60.0, "highest_NQR_line_MHz": 18.0}}}, "ground_state": {"method": "r²SCAN", "program": "dft", "energy_above_hull_meV_per_atom": 65, "magnetic_order": "ferrimagnetic", "kind_of_order_is_decided_in_this_method": false}, "notes_on_the_results": {"notes": ["In 10²¹ V/m², Vzz comes out as −1.99 (asymmetry 0.00) at Ce. That isn't given as a value, since the f shell may be partly filled, and this calculation can't be relied on for which of its orbitals are filled.", "By Löwdin's projections, Sb1's p orbital along the axis of Vzz holds 1.36 electrons, and the two across it 1.00 each on average; Sb2's p orbital along the axis of Vzz holds 1.23 electrons, and the two across it 1.24 each on average. These counts move charge from anions to cations, so they compare only between sites with like neighbours, and to about 0.03 electron. In our tests such counts followed large changes of a gradient, but not always those of about 10%.", "At Co, a coarser mesh of k-points may change the gradient by up to a quarter, or by 0.04 × 10²¹ V/m² where it is small.", "The remaining notes are on the crystal's structure and ground state.", "The magnetic order is undecided, since the lowest states are too close to rank with confidence."]}, "run_times": {"this_property": ["r²SCAN single point with electric field gradients, 2 runs (8 atoms, spin-polarised): 79 s (1,000 k-points) and 96 s (2,028 k-points) on 16 vCPUs (AMD EPYC).", "r²SCAN single point (8 atoms, 512 k-points, spin-polarised): 2.1 min on 4 vCPUs (AMD EPYC).", "Together these used 55 vCPU-minutes."]}}